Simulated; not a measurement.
{"formula": "CaAl2GeO6", "space_group": "C2/c", "property": "band gap under pressure", "method": {"name": "r²SCAN, from cells of slightly less and more volume with the shape and atoms relaxed, at 0 K", "program": "dft", "known_error": "In our tests of r²SCAN on nine mostly stiff crystals without moments, the gap's dE/d ln V was on average 1.0 eV from the measured one and its dE/dP 7 meV per GPa, though a soft crystal's error per GPa can be many times that."}, "notes": ["The remaining notes are on the crystal's structure and ground state.", "The gap in r²SCAN is typically 20 to 30% too narrow, by our tests."], "caution": "Some of these results are doubtful; see the notes after them.", "values": {"gap_slope_with_pressure_meV_per_GPa": 37.0, "gap_slope_with_log_volume_eV": -4.29, "least_direct_gap_slope_with_log_volume_eV": -4.27, "hydrostatic_bulk_modulus_GPa": 116}, "structure": {"cell": {"a": 8.641, "b": 10.691, "c": 5.872, "beta": 115.61}, "sites": [["Ca", "4e", 0, 0.1047, 0.25], ["Al", "8f", 0.1291, 0.4246, 0.1658], ["Ge", "4e", 0, 0.8055, 0.25], ["O", "8f", 0.0959, 0.2655, 0.0454], ["O", "8f", 0.1204, 0.4479, 0.4639], ["O", "8f", 0.1333, 0.0856, 0.6925]], "relaxed_in": "r²SCAN", "starting_structure": "a calculated one from the Alexandria database"}, "ground_state": {"method": "r²SCAN", "program": "dft", "energy_above_hull_meV_per_atom": 84, "band_gap_eV": 4.12, "magnetic_order": "none"}, "notes_on_the_results": {"notes": ["With 2% less and more volume (steps of 0.02 in ln V), and the shape and atoms relaxed, the pressure changes by +2.39 and −2.24 GPa, which is a bulk modulus of 116 GPa. Each 1% of volume changes a by 0.28%, b by 0.42% and c by 0.23%, and the angles too.", "The r²SCAN gap changes by +84 meV when squeezed and by −88 meV when stretched, so dE/d ln V is −4.29 eV and dE/dP is 37.0 meV per GPa.", "The gap stays direct, so the least direct gap has nearly the same slope.", "Its elastic constants didn't settle whether the structure is mechanically stable, and these results are for it with its symmetry kept."]}, "run_times": {"this_property": ["r²SCAN relaxation in a fixed cell, 7 runs (20 atoms, 175 k-points): from 13 s (1 step) to 33 s (5 steps) on 16 vCPUs (AMD EPYC), summing to 2.4 min.", "r²SCAN single point with band energies, 3 runs (20 atoms, 36 k-points, bands at 44 k-points): 6 to 8 s each on 16 vCPUs (AMD EPYC), summing to 22 s.", "Together these used 44 vCPU-minutes."]}}